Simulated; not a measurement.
{"reaction": "WO2Br2 + NH3 → WO2Br(NH2) + HBr", "what": "Exchange of Br in dibromodioxotungsten with NH3, in the gas", "ligands": {"NH2": "amido"}, "about": "Each species is calculated as one uncharged molecule in vacuum, in its lowest form found, whatever its form in a real solid, liquid or vapour. Molecules are chosen to fill series, and some have never been made.", "series": ["Exchange of X in WO2X2 with NH3, in the gas", "Exchange of Br in WO2Br2 with a co-reactant, in the gas"], "method": {"program": "The DFT code, in Gaussian basis sets, with all electrons and scalar relativity (X2C).", "structures": "Shapes, conformers and spins were searched with the learned potential OrbMol-v2. The lowest few of each spin were then relaxed in PBE0-D3(BJ), which also gave the harmonic vibrations. That used x2c-TZVPPall on C and H, and the energies' basis on other atoms.", "energies": "Single points on those structures, each with a search for lower electronic states, in x2c-TZVPPall (quadruple zeta from K on) with added diffuse functions, and with no counterpoise correction. Open shells are unrestricted, and so is a singlet where that lowers it. Each species has the spin that is lowest in ωB97M-V, which is the main method. ωB97M(2) is a double hybrid.", "CCSD(T)": "On restricted Hartree–Fock orbitals, in x2c-TZVPPall, plus MP2's change on going to x2c-QZVPPall with added diffuse functions. Hf to Hg instead have cc-pwCVTZ-PP and cc-pwCVQZ-PP, with core potentials. The valence is correlated, with any shells just under it, and the rest is frozen. It isn't extrapolated to a complete basis.", "thermal_terms": "An ideal gas at 1 bar, of rigid rotors with PBE0-D3(BJ)'s unscaled harmonic vibrations. The entropy of modes under about 100 cm⁻¹ is damped by Grimme's formula. Only one conformer counts, so entropies and free energies of floppy molecules are rough. All the methods share these terms, and the spin–orbit shift.", "charges_and_bond_orders": "Intrinsic charges and spin populations come from the DFT code's own form of intrinsic atomic orbitals, and bond orders are Wiberg–Mayer indices in similar orbitals.", "spin_orbit_coupling": "Its shift is that of self-consistent two-component PBE0, in a triple-zeta basis with spin–orbit core potentials on heavy atoms. A light degenerate radical has its first-order lowering instead, and a free F, Cl or Br atom has its hydride's shift plus that lowering (an atom's from the DFT code's built-in PBE atom)."}, "check_against_measurements": "This reaction counts as unchecked, as the check had too few cases like it. On 30 measured exchange enthalpies (nearly all the mean, per ligand, of replacing all of a centre's halides, methyls or hydrides with HF or water), ωB97M-V is off by a mean of 5 kJ/mol (11%), and passes the marks that were set beforehand.", "check_of_the_search": "Of 139 random reactions that were searched again, with 2.5 times the effort and other random starts, 0 of 263 species and 2 of 32 saddles came out over 4 kJ/mol lower. The largest fall in a barrier was 41 kJ/mol (13%). The reaction enthalpies moved by a mean of 0.1 kJ/mol (0.04%). That leaves out 1 whose repeat hadn't ended.", "products_less_reactants": {"enthalpy_at_298_K_kJ_per_mol": {"ωB97M-V": 29.6, "PBE0-D3(BJ)": 35.5, "r²SCAN-D4": 36.7, "ωB97M(2)": 42.2, "CCSD(T)": 38.2}, "agreement": "The 5 values agree on its sign. They span 13 kJ/mol, or 42% of ωB97M-V's.", "its_parts_kJ_per_mol": {"ωB97M-V electronic energy": 39.6, "spin–orbit shift": 0.5, "PBE0-D3(BJ) zero-point energy": -9.4, "heating to 298 K": -1.0}, "PBE0-D3(BJ)_entropy_at_298_K_J_per_mol_K": 1, "ωB97M-V_Gibbs_energy_at_1_bar_kJ_per_mol": {"298 K": 29, "500 K": 28, "700 K": 26}, "D3(BJ)_dispersion's_part_of_PBE0's_value_kJ_per_mol": 0.8}, "barrier": {"path": "One step, in the reactant's spin, in which one molecule of the co-reactant binds to the centre, and passes a hydrogen to the leaving ligand's donor atom. No other mechanism was searched, and one may be faster. Any complex of the two reactants isn't calculated here. Where a Lewis acid meets a base such as NH3 or H2O, the barrier from their complex can be higher by 100 kJ/mol or more.", "search": "It's the lowest found in 16 tries with the learned potential OrbMol-v2, refined in PBE0-D3(BJ). It was followed downhill to both sides in PBE0-D3(BJ) too.", "check_against_measurements": "This kind of step is unchecked, as the check had no such case. A check on 9 measured activation energies (of β-hydride elimination from alkyls of B, Al and Ga, and of the decay of SiH4, Si2H6 and GeH4) missed its marks, as only 5 gave a saddle in PBE0. With ωB97M-V added for such saddles, 9 of the same cases give one, and ωB97M-V is off by a mean of 10 kJ/mol (6.3%), and most on Si2H6, whose saddle lies under its products. Its changes between like molecules are 83% off, and too few are clear for a verdict.", "from_the_separate_reactants_to_the_saddle_without_tunnelling": {"enthalpy_at_298_K_kJ_per_mol": {"ωB97M-V": 66.6, "PBE0-D3(BJ)": 55.5, "r²SCAN-D4": 53.8, "ωB97M(2)": 71.6, "CCSD(T)": 69.8}, "agreement": "The 5 values agree on its sign. They span 18 kJ/mol, or 27% of ωB97M-V's.", "its_parts_kJ_per_mol": {"ωB97M-V electronic energy": 78.2, "spin–orbit shift": 0.6, "PBE0-D3(BJ) zero-point energy": -7.8, "heating to 298 K": -4.4}, "PBE0-D3(BJ)_entropy_at_298_K_J_per_mol_K": -141, "ωB97M-V_Gibbs_energy_at_1_bar_kJ_per_mol": {"298 K": 109, "500 K": 138, "700 K": 168}, "D3(BJ)_dispersion's_part_of_PBE0's_value_kJ_per_mol": -10.0}, "saddle_in_PBE0-D3(BJ)": {"imaginary_wavenumber_cm⁻¹": 591, "breaking": [{"bond": "N–H", "length_Å": 1.389, "order": 0.35}, {"bond": "W–Br", "length_Å": 3.462, "order": 0.1}], "forming": [{"bond": "Br–H", "length_Å": 1.611, "order": 0.58}, {"bond": "W–N", "length_Å": 2.029, "order": 0.72}], "moving_hydrogen's_intrinsic_charge_e": 0.21, "centre's_intrinsic_charge_e": 1.71, "atoms_Å": "W 0.000 0.000 0.000; O 0.799 -1.441 -0.345; O 1.144 1.008 0.723; Br -1.720 -0.256 1.649; Br -2.656 -0.992 -1.987; N -0.390 0.894 -1.779; H -1.549 0.177 -2.046; H -0.490 1.904 -1.770; H 0.223 0.637 -2.545"}}, "rates": {"method": "Transition-state theory for this one path, with no tunnelling or recrossing, for a free precursor molecule in 100 Pa of the co-reactant. It's capped where the step or its reverse would outrun the collisions of hard spheres 5 Å across. Where the two bind by over about 90 kJ/mol, most of the precursor can be held as their complex, and reacts more slowly than this. It's the forward rate alone, in the high-pressure limit, so a small molecule at a reactor's pressure can be far slower, and a surface far faster. The rates aren't checked against measurements, and an error of 10 kJ/mol changes one 8-fold at 300 °C. The methods share their entropies, whose error can be tenfold too, and isn't in the spread.", "200 °C": {"log10_of_the_rate_per_s": {"ωB97M-V": -4.9, "PBE0-D3(BJ)": -3.6, "r²SCAN-D4": -3.4, "ωB97M(2)": -5.4, "CCSD(T)": -5.2}, "spread_across_methods_in_powers_of_ten": 2.0, "in_ωB97M-V": {"set_by": "the saddle", "ΔH_kJ_per_mol": 67, "log10_of_the_prefactor_of_exp(−ΔH/RT)_per_s": 2.6}}, "300 °C": {"log10_of_the_rate_per_s": {"ωB97M-V": -3.5, "PBE0-D3(BJ)": -2.5, "r²SCAN-D4": -2.4, "ωB97M(2)": -4.0, "CCSD(T)": -3.8}, "spread_across_methods_in_powers_of_ten": 1.6, "in_ωB97M-V": {"set_by": "the saddle", "ΔH_kJ_per_mol": 68, "log10_of_the_prefactor_of_exp(−ΔH/RT)_per_s": 2.7}}, "400 °C": {"log10_of_the_rate_per_s": {"ωB97M-V": -2.6, "PBE0-D3(BJ)": -1.7, "r²SCAN-D4": -1.6, "ωB97M(2)": -3.0, "CCSD(T)": -2.8}, "spread_across_methods_in_powers_of_ten": 1.4, "in_ωB97M-V": {"set_by": "the saddle", "ΔH_kJ_per_mol": 70, "log10_of_the_prefactor_of_exp(−ΔH/RT)_per_s": 2.8}}}, "species": [{"species": "WO2Br2", "name": "dibromodioxotungsten", "formula": "Br2O2W", "spin": "singlet", "starts_relaxed": {"by the learned potential": 16, "by DFT, until clearly higher": 3}, "in_PBE0-D3(BJ)": {"bonds_to_the_centre": [{"ligand": "O", "count": 2, "distances_Å": {"W–O": 1.686}, "bond_order": 1.85, "relaxed_force_constant_N_per_m": 932, "ligand's_intrinsic_charge_e": -0.52}, {"ligand": "Br", "count": 2, "distances_Å": {"W–Br": 2.392}, "bond_order": 0.93, "relaxed_force_constant_N_per_m": 258, "ligand's_intrinsic_charge_e": -0.27}], "angles_degrees": {"Br–W–Br": [113], "Br–W–O": [109], "O–W–O": [107]}, "centre's_charge_e": {"intrinsic": 1.58, "Bader": 2.58}, "dipole_moment_D": 2.22, "highest_filled_level_eV": -9.36, "orbital_gap_eV": 5.98, "zero_point_energy_kJ_per_mol": 22.0, "entropy_at_298_K_J_per_mol_K": 365, "strongest_harmonic_infrared_bands_[cm⁻¹,km/mol]": [[262, 6], [315, 60], [371, 6], [1023, 151], [1070, 102]], "atoms_Å": "W 0.000 0.000 0.000; O 1.250 -0.894 -0.693; O 0.546 1.590 0.128; Br -0.452 -0.852 2.189; Br -1.901 -0.059 -1.450"}}, {"species": "NH3", "name": "ammonia", "formula": "H3N", "smiles": "N", "spin": "singlet"}, {"species": "WO2Br(NH2)", "name": "amidobromodioxotungsten", "formula": "H2BrNO2W", "spin": "singlet", "starts_relaxed": {"by the learned potential": 24, "by DFT, until clearly higher": 3}, "in_PBE0-D3(BJ)": {"bonds_to_the_centre": [{"ligand": "O", "count": 2, "distances_Å": {"W–O": 1.696}, "bond_order": 1.8, "relaxed_force_constant_N_per_m": 902, "ligand's_intrinsic_charge_e": -0.58}, {"ligand": "Br", "count": 1, "distances_Å": {"W–Br": 2.417}, "bond_order": 0.86, "relaxed_force_constant_N_per_m": 240, "ligand's_intrinsic_charge_e": -0.33}, {"ligand": "NH2", "count": 1, "distances_Å": {"W–N": 1.919}, "bond_order": 1.06, "relaxed_force_constant_N_per_m": 442, "ligand's_intrinsic_charge_e": -0.22}], "angles_degrees": {"Br–W–N": [111], "Br–W–O": [110], "N–W–O": [108], "O–W–O": [110]}, "centre's_charge_e": {"intrinsic": 1.71, "Bader": 2.7}, "dipole_moment_D": 4.06, "highest_filled_level_eV": -8.72, "orbital_gap_eV": 6.61, "zero_point_energy_kJ_per_mol": 87.3, "entropy_at_298_K_J_per_mol_K": 360, "strongest_harmonic_infrared_bands_[cm⁻¹,km/mol]": [[517, 164], [732, 79], [1014, 193], [1060, 88], [3581, 126]], "atoms_Å": "W 0.000 0.000 0.000; O -0.599 1.343 -0.845; O 0.265 0.397 1.627; Br 2.072 -0.735 -1.005; N -1.330 -1.382 -0.065; H -2.050 -1.428 -0.771; H -1.532 -1.995 0.710"}}, {"species": "HBr", "name": "hydrogen bromide", "formula": "HBr", "smiles": "Br", "spin": "singlet"}], "run_times": ["search over shapes, conformers and spins, with the learned potential OrbMol-v2, 4 runs (2 to 7 atoms): 10 to 28 s each on 4 vCPUs (AMD EPYC).", "PBE0-D3(BJ) relaxations and vibrations, in the DFT code, 4 runs (2 to 7 atoms): 6 to 556 s each on 4 vCPUs (AMD EPYC).", "single points in four functionals, with PBE0's charges and bond orders, in the DFT code, 4 runs (2 to 7 atoms): 10 to 110 s each on 4 vCPUs (AMD EPYC).", "PBE0 single points without and with spin–orbit coupling, in the DFT code, 5 runs (2 to 9 atoms): 3 to 17 s each on 4 vCPUs (AMD EPYC).", "CCSD(T) in a triple-zeta basis, and MP2 in a quadruple-zeta one, in the DFT code, 3 runs (5 to 9 atoms): 43 to 181 s each on 16 vCPUs (AMD EPYC).", "CCSD(T) in a triple-zeta basis, and MP2 in a quadruple-zeta one, in the DFT code, 2 runs (2 to 4 atoms): 3 s each on 4 vCPUs (AMD EPYC).", "search for the saddle point, with the learned potential OrbMol-v2 (9 atoms): 105 s on 4 vCPUs (AMD EPYC).", "PBE0-D3(BJ) saddle search and vibrations, in the DFT code (9 atoms): 912 s on 8 vCPUs (AMD EPYC).", "single points in four functionals, with PBE0's charges and bond orders, in the DFT code (9 atoms): 89 s on 8 vCPUs (AMD EPYC)."]}